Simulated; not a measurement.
{"formula": "MgAl2B28", "space_group": "Cm", "property": "Bader charges", "method": {"name": "r²SCAN, with Bader's analysis of the density", "program": "our DFT code", "known_error": "In our tests on over 100 crystals, our DFT code's and VASP's mean charges of an element differed by 0.01 e in the median, and by about 0.3 e at most, in perchlorates, where our DFT code's match a calculation with all the electrons."}, "notes": ["Sites are numbered by element in the order of the structure's list, and are given only where an element's atoms differ by 0.05 e or more.", "A Bader charge is not an oxidation state: in a salt it's usually smaller, and in an alloy it also counts how the atoms share the space.", "Our own script averages the atoms' charges, and gives any maximum of the density on a bond between two like atoms of a non-metal or metalloid to those atoms."], "values": {"mean_charges_e": {"Mg": 1.72, "Al": 2.38, "B": -0.23}, "charges_of_unlike_sites_e": {"Al1": 2.31, "Al2": 2.45, "B1": -0.2, "B2": -0.14, "B3": -0.19, "B4": -0.18, "B5": -0.13, "B6": -0.46, "B7": -0.42, "B8": 0.07, "B9": -0.26, "B10": -0.28, "B11": -0.06, "B12": -0.13, "B13": -0.22, "B14": -0.65}, "mean_basin_volumes_Å3": {"Mg": 5.5, "Al": 4.7, "B": 8.1}}, "structure": {"cell": {"a": 9.918, "b": 10.233, "c": 5.872, "beta": 125.71}, "sites": [["Mg", "2a", -0.0014, 0, -0.0022], ["Al", "2a", 0.2778, 0, 0.8629], ["Al", "2a", 0.6148, 0, 0.7989], ["B", "4b", 0.0289, 0.1848, 0.6207], ["B", "4b", 0.0305, 0.1851, 0.3125], ["B", "4b", 0.0442, 0.3356, 0.4803], ["B", "4b", 0.1902, 0.3383, 0.1341], ["B", "4b", 0.2024, 0.1873, 0.298], ["B", "4b", 0.2031, 0.1881, 0.9866], ["B", "4b", 0.2441, 0.403, 0.6787], ["B", "4b", 0.3183, 0.3324, 0.5075], ["B", "4b", 0.3201, 0.3302, 0.0101], ["B", "4b", 0.3422, 0.0852, 0.2818], ["B", "4b", 0.3903, 0.417, 0.3297], ["B", "4b", 0.4104, 0.172, 0.5983], ["B", "4b", 0.4171, 0.1737, 0.1087], ["B", "4b", 0.4847, 0.0996, 0.9223]], "relaxed_in": "r²SCAN", "starting_structure": "a calculated one from the Alexandria database"}, "ground_state": {"method": "r²SCAN", "program": "our DFT code", "energy_above_hull_meV_per_atom": 22, "magnetic_order": "none"}, "notes_on_the_results": {"notes": ["The remaining notes are on the crystal's structure and ground state.", "The crystal lies 22 meV per atom above another structure of this formula, one from the Materials Project in space group P1.", "At its size, the gap in r²SCAN is typically 20 to 40% too narrow, by our tests, and can be under half the real one."]}, "run_times": {"this_property": ["Our DFT code, r²SCAN single point with Bader charges (31 atoms, 168 k-points): 17 s on 16 vCPUs (AMD EPYC)."]}}